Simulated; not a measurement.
{"formula": "Cs4Mg3H10", "space_group": "Cmce", "property": "point defect", "of": {"defect": "H vacancy", "site": ["H", "8f", 0, 0.2553, 0.3535]}, "method": {"name": "r²SCAN supercell at one k-point, searched from several starting structures in PBEsol, corrected for its size, and set against HSE06's band edges", "program": "VASP 6.6.1, with our DFT code for the band edges and the permittivity, and pydefect 0.10.1 for the correction", "known_error": "Seven anion vacancies' levels were 0.6 eV from measured ones on average; formation energies were 0.5 eV off for Schottky and Frenkel pairs, nearly all in halides, and a like calculation of neutral oxygen vacancies was 0.8 eV off."}, "notes": ["The remaining notes are on the crystal's structure and ground state.", "The measured crystal that matches it was made under high pressure, and may be only metastable at normal pressure.", "The gap in r²SCAN is typically 20 to 30% too narrow, by our tests."], "caution": "Some of these results are doubtful; see the notes after them.", "structure": {"cell": {"a": 6.236, "b": 14.729, "c": 13.708}, "sites": [["Cs", "8f", 0, 0.0464, 0.3609], ["Cs", "8f", 0, 0.2459, 0.1056], ["Mg", "4a", 0, 0, 0], ["Mg", "8f", 0, 0.1168, 0.8441], ["H", "8e", 0.25, 0.3918, 0.25], ["H", "8f", 0, 0.0235, 0.1416], ["H", "8f", 0, 0.2553, 0.3535], ["H", "16g", 0.2056, 0.0945, 0.9603]], "relaxed_in": "r²SCAN", "starting_structure": "a measured one, of the deuterated compound, from the Crystallography Open Database"}, "values": {"host_band_gap_eV": 4.27, "stable_charges": [1, 0, -1], "transition_levels": [{"charges": "+1/0", "above_valence_band_eV": 2.73, "below_conduction_band_eV": 1.54}, {"charges": "0/-1", "above_valence_band_eV": 3.92, "below_conduction_band_eV": 0.35}], "formation_energy_with_fermi_level_at_valence_band_top_eV": {"+1": -2.13, "0": 0.6, "-1": 4.52}, "formation_energy_with_fermi_level_in_mid_gap_eV": 0.0, "growth_for_these_energies": {"chemical_potentials_from_elements_at_0_K_eV": {"H": -0.59}, "in_equilibrium_with": ["elemental Cs", "elemental Mg"]}, "unpaired_electrons": {"+1": 0, "0": 1, "-1": 0}, "capture_of_a_carrier": {"charge_before": 0, "captures": "hole", "zero_phonon_line_eV": 2.73, "relaxation_energy_eV": 0.82, "mean_phonon_energy_meV": 89, "huang_rhys_factor": null, "classical_barrier_to_nonradiative_capture_eV": 1.13, "emission_peak_if_radiative_eV": 1.92, "emission_width_at_300_K_eV": 0.66}}, "ground_state": {"method": "r²SCAN", "program": "our DFT code", "energy_above_hull_meV_per_atom": 0, "magnetic_order": "none"}, "notes_on_the_results": {"notes": ["Charges from +1 to −1 were calculated, in a supercell of 102 atoms whose images lie 11.9 Å apart. There, at one mean-value k-point, away from Γ, VASP relaxed seven defect structures with PBEsol, and then, with r²SCAN, the best at each charge that the defect held. A relaxation stops, often at its first step in the second functional, once it is predicted to gain under 4 meV more in the first or 8 meV in the second, and that gain is counted. One that runs out of steps may have up to 50 meV left. The size correction (after Kumagai and Oba) uses a static permittivity of 7.1 to 9.8 by axis. Of three sites it is on the one that is lowest at a charge of +1, by 0.08 and 0.11 eV in PBEsol. Its other charges were started only there, and on another site its levels may differ. Of the four sites that H has, only three were calculated.", "Aligned by the mean electrostatic potential, HSE06's valence-band top lies 0.42 eV below r²SCAN's, and its conduction-band bottom 0.11 eV above r²SCAN's, whose gap is 3.75 eV with the supercell's settings. Unless it is said below, a deep level stays put while those edges move, so its depth changes by that edge's shift.", "At a charge of +1, its nearest Mg (at first 1.89 Å away) moves about 0.35 Å outwards. At a charge of 0, with one unpaired electron and 30% of the atoms' spin on one Mg, its nearest Mg (at first 1.89 Å away) moves about 0.05 Å outwards. At a charge of −1, its nearest Mg (at first 1.89 Å away) moves about 0.3 Å inwards.", "By these energies the crystal can't form from H₂ at 1000 K and 1 bar (−0.71 eV for H), so the growth that needs the least of that gas is taken, whether or not it is the best.", "At a charge of 0 the defect can capture a hole from the valence-band top, which frees 2.73 eV. The atoms then move, by 3.7 amu^½ Å in mass-weighted distance, and give 0.82 eV to phonons, so the emission peaks at 1.92 eV. Of that relaxation, 0.28 eV is the correction for the cell's size, mostly for the ions' polarisation beyond it. The motion and its forces are only those within the cell. By the forces that set off that motion, the phonons' mean energy is 89 meV, and so the Huang–Rhys factor is 9.1. That makes the band 0.64 eV wide at half its height in the cold, and 0.66 eV at 300 K. The two states' parabolas cross 1.1 eV up, which is the classical barrier to capture without light. Any error in HSE06's gap passes into these energies. Stiff modes rule the phonons' mean energy, and far softer ones the atoms' motion, so that Huang–Rhys factor can't be trusted. The hole is taken from its band's edge, though by this method it first traps itself in this crystal, by 0.39 eV, which would lower the zero-phonon line by as much. In our tests in GaN, this method's emission peaks were 0.15 to 0.9 eV too low.", "With the Fermi level less than 2.13 eV above the valence-band top its energy is below zero, so it would form until it had pushed the Fermi level back.", "HSE06 often makes so wide a gap too narrow, by a few tenths of an eV or, in the widest, by over 2 eV, so levels may lie further from one edge or both than is given, and one just inside the true gap may be missed. The edges' error also passes into the formation energies of charged states, and of those with a shallow or localised carrier."]}, "run_times": {"this_property": ["Our DFT code, r²SCAN single point (34 atoms, 16 k-points): 19 s on 4 vCPUs (Intel Xeon).", "Our DFT code, HSE06 single point with band energies (34 atoms, 12 k-points, bands at 2 k-points): 2.5 min on 16 vCPUs (AMD EPYC).", "Our DFT code, r²SCAN single point with band energies (34 atoms, 40 k-points, bands at 4 k-points): 7 s on 16 vCPUs (AMD EPYC).", "Our DFT code, r²SCAN DFPT Γ-point phonons, permittivity and Born charges with their ground state (34 atoms, 16 k-points, further k-points of its own for the field's response): 74 s on 16 vCPUs (AMD EPYC).", "pydefect, finite-size charge corrections, 8 runs: 2 to 4 s each on 4 vCPUs, summing to 20 s.", "Its runs, timed or not, include those on the perfect crystal, and any on an element, but not those behind its hull of competing phases."]}}